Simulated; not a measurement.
{"formula": "Ba4AuIn", "space_group": "C2/c", "property": "orbital make-up of the electronic states", "method": {"name": "r²SCAN, with Löwdin's projections of the states", "program": "our DFT code", "known_error": "In our tests on 61 crystals, our DFT code and VASP agreed within 0.05 eV on a centre and 1 point on a share nine times in ten, but another choice of orbitals often changes a share by 10 to 60% of itself, and typically moves a centre by 0.1 eV, or by 0.3 for an early metal's d and 0.7 for a metal's p."}, "notes": ["Our DFT code projects the states on free atoms' orbitals, made orthogonal by Löwdin's method, and our own script averages over energy, so counts and shares are approximate.", "A shell's centre is the mean energy of the middle 80% of its filled states, over all its element's atoms, and its marks are the means around their 10% and 90% points. Its count includes its share of the bonds, so a formally empty shell has one too.", "Energies are from the Fermi level, and states are counted down to −12 eV, or −17 for Ba 5p, In 5s and In 5p. A shell may have gaps between its marks, so its centre is a mean and needn't be a level. Weight in a distant band can pull a mark far out, and the centre too.", "Densities of states are of both spins, and are converged to about 5%, except beside narrow peaks and in dips. Those at the Fermi level are averaged over about 0.1 eV, so beside a steep edge they take in its tail.", "The rest of the states lies in shells that aren't named, such as most elements' outer s, or in no orbital, as between the atoms. Most metals' empty p shells aren't projected on, so their neighbours' counts and shares take in part of that weight.", "The empty d shell of Ba is projected on for the shares, and not for the counts.", "The d shell of Ba is wide enough to take in part of the neighbours' states, so its weight at the Fermi level can be too high.", "These states are calculated without spin–orbit coupling, which would split Au 5d, Ba 5p and In 5p.", "The remaining notes are on the crystal's structure and ground state.", "r²SCAN can give a metal moments that are too large, or that the real one lacks, and can choose the wrong order."], "caution": "The crystal's structure or ground state is in some doubt; see the notes after the results.", "structure": {"cell": {"a": 10.747, "b": 15.801, "c": 7.766, "beta": 124.08}, "sites": [["Ba", "8f", 0.1197, 0.1794, 0.0889], ["Ba", "8f", 0.2078, 0.4415, 0.2873], ["Au", "4e", 0, -0.0007, 0.25], ["In", "4e", 0, 0.6333, 0.25]], "relaxed_in": "r²SCAN", "starting_structure": "a calculated one from the Alexandria database"}, "values": {"filled_shells": {"Ba 5p": {"electrons_per_atom": 6.0, "centre_eV": -14.52, "lower_mark_eV": -14.8, "upper_mark_eV": -14.2}, "Au 5d": {"electrons_per_atom": 9.8, "centre_eV": -4.64, "lower_mark_eV": -4.8, "upper_mark_eV": -4.5}, "In 5s": {"electrons_per_atom": 1.7, "centre_eV": -4.92, "lower_mark_eV": -5.2, "upper_mark_eV": -3.8}, "In 5p": {"electrons_per_atom": 3.4, "centre_eV": -0.75, "lower_mark_eV": -2.8, "upper_mark_eV": -0.2}}, "states_at_the_fermi_level_per_eV_per_atom": 0.91, "mean_states_per_eV_per_atom_in_ranges_from_the_fermi_level": {"−1.5 to 0 eV": 0.82, "−0.3 to 0 eV": 0.98, "0 to 0.3 eV": 0.99, "0 to 1.5 eV": 1.28}, "shares_at_the_fermi_level_percent": {"Ba 5d": 65, "In 5p": 17, "Au 5d": 1, "the rest": 17}, "states_at_the_fermi_level_per_eV_per_atom_of_its_element": {"Ba 5d": 0.88, "Au 5d": 0.028, "In 5s": 0.024, "In 5p": 0.93}}, "ground_state": {"method": "r²SCAN", "program": "our DFT code", "energy_above_hull_meV_per_atom": 55, "magnetic_order": "ferromagnetic", "kind_of_order_is_decided_in_this_method": false}, "notes_on_the_results": {"notes": ["Within 1.5 eV of the Fermi level the density of states, per eV and atom and averaged over about 0.1 eV, is highest (1.54) at +1.15 eV. Within 1.5 eV of the Fermi level it is lowest (0.46) at the lower end of that range.", "The remaining notes are on the crystal's structure and ground state.", "The magnetic order is undecided, since a rougher run with opposed spins, which are slight within the atomic spheres, ended near or below parallel spins and wasn't followed up."]}, "run_times": {"this_property": ["Our DFT code, r²SCAN single point with density of states, 2 runs (12 atoms, 5×5×5 k-mesh, 10×10×10 k-mesh for the density of states, spin-polarised): 5.5 to 5.6 min each on 16 vCPUs (AMD EPYC).", "Our DFT code, r²SCAN single point with density of states, 2 runs (12 atoms, 8×8×8 k-mesh, 10×10×10 k-mesh for the density of states, spin-polarised): 12 to 13 min each on 32 vCPUs (Intel Xeon).", "Our DFT code, r²SCAN single point with density of states, with its SCF unconverged, 2 runs (12 atoms, 8×8×8 k-mesh, 10×10×10 k-mesh for the density of states, spin-polarised): 13 to 14 min each on 16 vCPUs (AMD EPYC).", "Together these used 24 vCPU-hours.", "Of these, the runs added for the analysis of the shells (methods run: r²SCAN) used 12 vCPU-hours.", "Of these, the runs added for the analysis of the Fermi level (methods run: r²SCAN) used 11 vCPU-hours.", "A calculation may also rest on runs that weren't added for it."]}}